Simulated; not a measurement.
{"formula": "PtAuF6", "space_group": "P-1", "property": "dielectric response", "method": {"name": "r²SCAN finite displacements for the vibrations and the Born charges, by forces and Berry phases, and HSE06 perturbation theory for the electronic permittivity, at 0 K, in its magnetic order", "program": "dft", "known_error": "In our tests of this method on magnetic insulators in which HSE06 gave a value, most of them with a U, the electronic permittivity was typically 5% from the measured one (12 crystals, whose mean errors reached 10%), and the static one typically 7% (15, many measured at room temperature, whose mean errors reached 21%), but no tested crystal had a moment on a 4d or 5d metal."}, "notes": ["Perturbation theory here doesn't take r²SCAN with spin, so the electronic permittivity is HSE06's, on the same structure.", "The indices and the reflectance, at normal incidence, hold well below the gap and above the vibrations, and the polarisability is by Clausius and Mossotti's relation. A single permittivity is a mean over directions, and the single index and the reflectance follow from the mean electronic permittivity. The principal indices are listed lowest first, and the birefringence is their spread.", "Tensors have x along a and y in the plane of a and b, and a Born tensor is that of the atom at its site's listed position, with a row for each direction of the field. An element's sites are numbered in the structure's order.", "The listed frequencies are harmonic, at Γ and transverse, with each degenerate set given once. Stability away from Γ wasn't calculated.", "The values leave out spin–orbit coupling.", "The remaining notes are on the crystal's structure and ground state.", "r²SCAN can choose the wrong magnetic order, or give one to a crystal that really has none."], "caution": "Some of these results are doubtful; see the notes after them.", "values": {"static_permittivity": 5.38, "electronic_permittivity": 3.29, "ionic_permittivity": 2.09, "refractive_index": 1.81, "principal_refractive_indices": [1.722, 1.807, 1.911], "birefringence": 0.189, "reflectance_below_the_gap": 0.084, "electronic_polarisability_Å3_per_formula_unit": 11.6, "static_permittivity_tensor": [[5.44, 0.29, 0.18], [0.29, 4.91, 0.18], [0.18, 0.18, 5.79]], "electronic_permittivity_tensor": [[3.19, 0.18, 0.1], [0.18, 3.11, 0.11], [0.1, 0.11, 3.58]], "born_charges_e": [{"site": "Pt", "mean": 3.02, "tensor": [[3.09, -0.89, 0], [0.97, 2.8, 0.07], [-0.02, -0.21, 3.17]]}, {"site": "Au1", "mean": 2.6, "tensor": [[1.85, 0.46, 0.32], [0.11, 2.94, 0.15], [0.46, 0.03, 3.01]]}, {"site": "Au2", "mean": 2.59, "tensor": [[2.88, 0.41, -0.12], [0.13, 1.88, 0.15], [-0.19, 0.32, 2.99]]}, {"site": "F1", "mean": -1.0, "tensor": [[-1.3, -0.15, -0.9], [-0.39, -0.56, -0.5], [-0.91, -0.25, -1.14]]}, {"site": "F2", "mean": -0.93, "tensor": [[-0.59, -0.21, 0.19], [-0.5, -1.29, 0.71], [0.44, 0.62, -0.89]]}, {"site": "F3", "mean": -0.94, "tensor": [[-0.94, 0.5, 0.76], [0.36, -0.8, -0.46], [0.71, -0.58, -1.06]]}, {"site": "F4", "mean": -0.94, "tensor": [[-0.44, -0.26, 0.2], [-0.42, -1.31, 0.83], [0.38, 0.94, -1.08]]}, {"site": "F5", "mean": -0.92, "tensor": [[-1.36, -0.04, -0.84], [-0.42, -0.31, -0.31], [-1.04, 0, -1.1]]}, {"site": "F6", "mean": -0.89, "tensor": [[-0.82, 0.61, 0.49], [0.28, -0.95, -0.49], [0.3, -0.71, -0.9]]}], "infrared_active_frequencies_cm-1": [56, 64, 86, 92, 102, 127, 135, 146, 165, 211, 214, 227, 235, 244, 305, 353, 358, 375, 530, 542, 546, 567, 602, 607], "permittivity_that_each_adds": [0.11, 0.09, 0.1, 0.32, 0.09, 0.16, 0.19, 0.16, 0.0, 0.01, 0.0, 0.01, 0.0, 0.0, 0.01, 0.02, 0.02, 0.03, 0.16, 0.28, 0.17, 0.02, 0.06, 0.07], "other_optical_frequencies_cm-1": [49, 54, 86, 102, 114, 154, 205, 212, 220, 226, 239, 256, 301, 327, 330, 495, 510, 547, 555, 606, 628], "highest_polar_longitudinal_frequency_cm-1": 643}, "structure": {"cell": {"a": 5.011, "b": 5.07, "c": 10.28, "alpha": 79.25, "beta": 79.75, "gamma": 61.1}, "sites": [["Pt", "2i", 0.163, 0.3064, 0.2494], ["Au", "1a", 0, 0, 0], ["Au", "1h", 0.5, 0.5, 0.5], ["F", "2i", 0.1183, 0.6509, 0.8711], ["F", "2i", 0.105, 0.9856, 0.358], ["F", "2i", 0.1724, 0.4081, 0.6345], ["F", "2i", 0.2374, 0.6353, 0.1404], ["F", "2i", 0.4581, 0.2441, 0.3679], ["F", "2i", 0.5139, 0.9655, 0.8637]], "relaxed_in": "r²SCAN", "starting_structure": "a guess, made by putting other elements into another crystal's structure, and relaxing or resizing it with learned potentials"}, "ground_state": {"method": "r²SCAN", "program": "dft", "energy_above_hull_meV_per_atom": 0, "magnetic_order": "ferromagnetic", "kind_of_order_is_decided_in_this_method": false}, "notes_on_the_results": {"notes": ["Of the 2.09 that the ions add to the mean permittivity, 0.32 comes from the vibration at 92 cm⁻¹ (kinetic energy 48% Au, 35% F and 18% Pt), 0.28 from that at 542 cm⁻¹ (85% F and 15% Pt) and 0.19 from that at 135 cm⁻¹ (44% Au, 39% F and 16% Pt). The lowest vibration that adds 0.1 or more is at 56 cm⁻¹ (76% Au and 22% F), and adds 0.11. The polar vibrations' mean frequency, weighted by what each adds and taken over inverse squares, is 118 cm⁻¹.", "The lowest optical vibration's kinetic energy is 59% Pt and 41% F, and the highest one's 88% F and 12% Pt.", "Where the gap without exact exchange is narrow or closed, as it is here, HSE06's electronic permittivity can be far off.", "The structure's symmetry forbids piezoelectricity.", "For comparison, the crystal was relaxed again and calculated wholly in PBEsol, with a U of 2.5 eV on Au. Its volume there is 1.1% larger. Its gap on the k-mesh is then 0.74 eV. That gives a mean electronic permittivity of 5.24 and a static one of 7.62, with the lowest vibration at 47 cm⁻¹. That relaxation, and any run in PBEsol with phonons or Berry phases, count in this record's times, but not in its values.", "The remaining notes are on the crystal's structure and ground state.", "The magnetic order is undecided, since the lowest states are too close to rank with confidence.", "The gap depends on the order: in r²SCAN and on the same k-points, another state, with opposed spins and no net moment, has a gap that is 0.06 eV wider.", "Without a U, the gap in r²SCAN of a compound with moments on an open d shell can be several times too narrow."]}, "run_times": {"this_property": ["r²SCAN finite-difference Γ-point phonons with their ground state (16 atoms, 108 k-points, spin-polarised): 19 min on 16 vCPUs (Intel Xeon).", "r²SCAN single point with Berry-phase polarisation, 49 runs (16 atoms, 256 k-points, spin-polarised): 23 s to 1.8 min each on 16 vCPUs, summing to 42 min.", "HSE06 single point (16 atoms, 40 k-points, spin-polarised): 43 s on 16 vCPUs (AMD EPYC).", "HSE06 DFPT permittivity and Born charges with their ground state (16 atoms, 40 k-points, further k-points of its own for the field's response, spin-polarised): 9.6 min on 32 vCPUs (Intel Xeon).", "PBEsol+U single point, 4 runs (16 atoms, spin-polarised): from 6 s (24 k-points, light settings) to 26 s (60 k-points) on 4 vCPUs (AMD EPYC), summing to 54 s.", "PBEsol+U single point, 2 runs (16 atoms, spin-polarised): 11 s (168 k-points) and 12 s (192 k-points) on 16 vCPUs (AMD EPYC).", "PBEsol+U search for the lowest filling of the orbitals, 2 runs (16 atoms, 12 k-points, spin-polarised, light settings): 9 to 13 s each on 4 vCPUs.", "PBEsol+U relaxation (16 atoms, 96 k-points, spin-polarised, 7 steps): 26 s on 16 vCPUs (Intel Xeon).", "PBEsol+U single point with band energies, 3 runs (16 atoms, 168 k-points, spin-polarised): from 14 s (bands at 30 k-points) to 41 s (bands at 327 k-points) on 16 vCPUs, summing to 84 s.", "PBEsol+U DFPT Γ-point phonons, permittivity and Born charges with their ground state (16 atoms, 108 k-points, further k-points of its own for the field's response, spin-polarised): 2.4 min on 16 vCPUs (AMD EPYC).", "Together these used 23 vCPU-hours."]}}